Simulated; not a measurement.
{"formula": "CaAsS3", "space_group": "P2_1/c", "property": "spin–orbit splittings at the band edges", "method": {"name": "r²SCAN with spin–orbit coupling", "program": "dft", "known_error": "In our tests on 11 semiconductors with no atom heavier than tellurium, r²SCAN's split-off energies were typically 5% under the measured ones (in Carrier and Wei, arXiv:cond-mat/0403409), while its gaps are usually too narrow, and its spin splittings have had only one test against measurement (Sakano et al., arXiv:1205.3005)."}, "notes": ["The bands, and so the gap, were made self-consistent with spin–orbit coupling, with no atom moved.", "The crystal has an inversion, which with time reversal keeps every level twofold, so no band's spins are split.", "Coordinates of k are in the reciprocal axes of the conventional cell.", "The remaining notes are on the crystal's structure and ground state.", "The gap in r²SCAN is typically 20 to 30% too narrow, by our tests."], "values": {"r²SCAN_gap_without_the_coupling_eV": 2.51, "r²SCAN_gap_with_the_coupling_eV": 2.5, "valence_top_at": "zone-boundary point k = (0.5, 0.5, −0.5)", "conduction_bottom_at": "zone-boundary point k = (0.5, 0, 0)", "valence_spin_splitting_meV": 0, "valence_spin_splitting_coefficient_α_eV_Å": 0, "conduction_spin_splitting_meV": 0, "conduction_spin_splitting_coefficient_α_eV_Å": 0}, "structure": {"cell": {"a": 6.731, "b": 7.373, "c": 11.407, "beta": 123.82}, "sites": [["Ca", "4e", 0.2137, 0.1201, 0.2565], ["As", "4e", 0.1474, 0.6151, 0.0712], ["S", "4e", 0.0791, 0.1813, 0.9255], ["S", "4e", 0.2822, 0.7032, 0.9485], ["S", "4e", 0.406, 0.0152, 0.767]], "relaxed_in": "r²SCAN", "starting_structure": "a calculated one from the Alexandria database"}, "ground_state": {"method": "r²SCAN", "program": "dft", "energy_above_hull_meV_per_atom": 53, "magnetic_order": "none"}, "notes_on_the_results": {"notes": ["Without the coupling, neither edge is a threefold level that lies clear of the other bands, so no split-off energy is given."]}, "run_times": {"this_property": ["r²SCAN+SOC single point with band energies (20 atoms, 24 k-points, with a search for the band edges over many further k-points): 24 s on 16 vCPUs (AMD EPYC)."]}}